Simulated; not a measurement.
{"formula": "Na3Ce2(CO3)4F", "space_group": "P6_3/mmc", "property": "electric field gradients and quadrupole couplings", "method": {"name": "r²SCAN+U (U = 1 eV on Ce)", "program": "dft", "known_error": "In our tests on 74 crystals, none a known magnet or with a U, 83 quadrupole couplings lay typically 10% from the measured ones, but small ones can be far off, and in four salts with nearly degenerate d orbitals Fe's Mössbauer splittings were mostly 1.6 to 3 times too large."}, "notes": ["The gradients are for atoms at rest. Vzz is the tensor's principal value of largest size. A coupling is the size of eQVzz/h, for the isotope's tabulated quadrupole moment Q (Stone, IAEA, INDC(NDS)-0833, 2021). A site's number counts its element's sites in the structure's order.", "Spin–orbit coupling is left out, which can move the gradients at and beside Ce. In our tests it moved some heavy elements' by next to nothing, and Bi's in Bi₂Se₃ by over half.", "The gradients are those of the magnetic state, whose order, uneven filling of the orbitals or slight distortion can give a site a gradient or an asymmetry that the structure's symmetry forbids. Where it makes a site's atoms differ, the largest is given. An NQR line leaves out the hyperfine field of that order, which would split it.", "The remaining notes are on the crystal's structure and ground state.", "In our tests on UO₂, CeO₂ and CeF₃, the gap in r²SCAN+U was about 1 to 3 eV too narrow (against the measured gaps in Chen and Kaltsoyannis, J. Phys. Chem. C 126, 11426, 2022; Lukens et al., Chemical Science, 2023; and Itoh et al., Journal of Luminescence, 2009).", "r²SCAN+U can choose the wrong magnetic order, or give one to a crystal that really has none."], "caution": "Some of these results are doubtful; see the notes after them.", "structure": {"cell": {"a": 5.076, "c": 22.643}, "sites": [["Na", "2b", 0, 0, 0.25], ["Na", "4f", "1/3", "2/3", 0.5237], ["Ce", "4f", "1/3", "2/3", 0.1449], ["C", "4e", 0, 0, 0.0626], ["C", "4f", "1/3", "2/3", 0.6765], ["O", "12k", 0.1463, 0.2926, 0.0617], ["O", "12k", 0.1876, 0.3752, 0.6752], ["F", "2c", "1/3", "2/3", 0.25]], "relaxed_in": "r²SCAN+U (U = 1 eV on Ce)", "starting_structure": "a calculated one from the Materials Project"}, "values": {"sites": {"Na1": {"Vzz_1e21_V_per_m2": -0.88, "asymmetry": 0.0, "Vzz_axis": "along c", "isotope": "23Na", "quadrupole_coupling_size_MHz": 2.22, "highest_NQR_line_MHz": 1.11}, "Na2": {"Vzz_1e21_V_per_m2": 0.32, "asymmetry": 0.0, "Vzz_axis": "along c", "isotope": "23Na", "quadrupole_coupling_size_MHz": 0.8, "highest_NQR_line_MHz": 0.4}, "Ce": {"Vzz_1e21_V_per_m2": null}, "C1": {"Vzz_1e21_V_per_m2": 3.19, "asymmetry": 0.0}, "C2": {"Vzz_1e21_V_per_m2": 3.05, "asymmetry": 0.0}, "O1": {"Vzz_1e21_V_per_m2": 12.1, "asymmetry": 0.98, "isotope": "17O", "quadrupole_coupling_size_MHz": 7.48, "highest_NQR_line_MHz": 1.99}, "O2": {"Vzz_1e21_V_per_m2": 10.6, "asymmetry": 0.73, "isotope": "17O", "quadrupole_coupling_size_MHz": 6.54, "highest_NQR_line_MHz": 1.81}, "F": {"Vzz_1e21_V_per_m2": 3.56, "asymmetry": 0.0}}}, "ground_state": {"method": "r²SCAN+U", "program": "dft", "energy_above_hull_meV_per_atom": 3, "magnetic_order": "ferromagnetic", "kind_of_order_is_decided_in_this_method": false}, "notes_on_the_results": {"notes": ["In 10²¹ V/m², Vzz comes out as −5.15 (asymmetry 0.00) at Ce. That isn't given as a value, since the f shell may be partly filled, and this calculation can't be relied on for which of its orbitals are filled.", "Where the asymmetry is near 1, Vzz's sign and axis say little.", "The remaining notes are on the crystal's structure and ground state.", "The magnetic order is undecided, since the lowest states are too close to rank with confidence.", "The electrons with a U may settle in several states, and this is the lowest that a search found in this cell."]}, "run_times": {"this_property": ["r²SCAN+U single point with electric field gradients (44 atoms, 128 k-points, spin-polarised): 72 s on 16 vCPUs (AMD EPYC)."]}}